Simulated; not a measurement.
{"formula": "VFe4Ga3", "space_group": "Fmmm", "property": "orbital make-up of the electronic states", "method": {"name": "r²SCAN, with Löwdin's projections of the states", "program": "our DFT code", "known_error": "In our tests on 61 crystals, our DFT code and VASP agreed within 0.05 eV on a centre and 1 point on a share nine times in ten, but another choice of orbitals often changes a share by 10 to 60% of itself, and typically moves a centre by 0.1 eV, or by 0.3 for an early metal's d and 0.7 for a metal's p."}, "notes": ["Our DFT code projects the states on free atoms' orbitals, made orthogonal by Löwdin's method, and our own script averages over energy, so counts and shares are approximate.", "A shell's centre is the mean energy of the middle 80% of its filled states, over all its element's atoms, and its marks are the means around their 10% and 90% points. Its count includes its share of the bonds, so a formally empty shell has one too.", "Energies are from the Fermi level, and states are counted down to −12 eV, or −17 for V 3d, Ga 4s and Ga 4p. A shell may have gaps between its marks, so its centre is a mean and needn't be a level. Weight in a distant band can pull a mark far out, and the centre too.", "Densities of states are of both spins, and are converged to about 5%, except beside narrow peaks and in dips. Those at the Fermi level are averaged over about 0.1 eV, so beside a steep edge they take in its tail.", "The rest of the states lies in shells that aren't named, such as most elements' outer s, or in no orbital, as between the atoms. Most metals' empty p shells aren't projected on, so their neighbours' counts and shares take in part of that weight.", "The remaining notes are on the crystal's structure and ground state.", "r²SCAN puts the magnetic metals Cr, Fe and Co too low in energy beside many of their compounds, so one that has been made can seem unstable, most of all where that element is among its competing phases.", "r²SCAN can give a metal moments that are too large, or that the real one lacks, and can choose the wrong order."], "caution": "The crystal's structure or ground state is in some doubt; see the notes after the results.", "structure": {"cell": {"a": 5.707, "b": 6.288, "c": 11.084}, "sites": [["V", "4a", 0, 0, 0], ["Fe", "16j", 0.25, 0.25, 0.1233], ["Ga", "4b", 0, 0, 0.5], ["Ga", "8i", 0, 0, 0.2453]], "relaxed_in": "r²SCAN", "starting_structure": "a calculated one from the Alexandria database"}, "values": {"filled_shells": {"V 3d": {"electrons_per_atom": 3.9, "centre_eV": -2.18, "lower_mark_eV": -4.6, "upper_mark_eV": -0.7}, "Fe 3d": {"electrons_per_atom": 6.8, "centre_eV": -2.55, "lower_mark_eV": -4.4, "upper_mark_eV": -0.7}, "Ga 4s": {"electrons_per_atom": 1.1, "centre_eV": -7.74, "lower_mark_eV": -10.4, "upper_mark_eV": -3.6}, "Ga 4p": {"electrons_per_atom": 2.6, "centre_eV": -4.19, "lower_mark_eV": -8.3, "upper_mark_eV": -1.4}}, "states_at_the_fermi_level_per_eV_per_atom": 0.39, "mean_states_per_eV_per_atom_in_ranges_from_the_fermi_level": {"−1.5 to 0 eV": 0.76, "−0.3 to 0 eV": 0.54, "0 to 0.3 eV": 0.67, "0 to 1.5 eV": 0.87}, "shares_at_the_fermi_level_percent": {"Fe 3d": 69, "V 3d": 13, "Ga 4p": 10, "Ga 4s": 1, "the rest": 6}, "states_at_the_fermi_level_per_eV_per_atom_of_its_element": {"V 3d": 0.42, "Fe 3d": 0.54, "Ga 4s": 0.013, "Ga 4p": 0.11}}, "ground_state": {"method": "r²SCAN", "program": "our DFT code", "energy_above_hull_meV_per_atom": 134, "magnetic_order": "antiferromagnetic"}, "notes_on_the_results": {"notes": ["Within 1.5 eV of the Fermi level the density of states, per eV and atom and averaged over about 0.1 eV, is highest (1.35) at +1.40 eV. Within 1.5 eV of the Fermi level it is lowest (0.39) at the Fermi level.", "The remaining notes are on the crystal's structure and ground state.", "The crystal's relaxation began in space group I4/mmm with 8 atoms in the primitive cell, and didn't keep that symmetry.", "Against the structure on which the magnetic orders were first compared, the lowest one's relaxation strains the crystal by up to 6.7% and shifts atoms by up to 0.05 Å."]}, "run_times": {"this_property": ["Our DFT code, r²SCAN single point with density of states (16 atoms, 294 k-points, 1,859-point k-mesh for the density of states, spin-polarised): 71 s on 16 vCPUs (AMD EPYC)."]}}